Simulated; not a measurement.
{"formula": "Rh2Bi5", "space_group": "C2/c", "property": "electric field gradients and quadrupole couplings", "method": {"name": "r²SCAN+rVV10", "program": "dft", "known_error": "In our tests on 74 crystals, 83 quadrupole couplings of various elements lay typically 10% from the measured ones, and within 25% four times in five, though small ones can be far off."}, "notes": ["The gradients are for atoms at rest. Vzz is the tensor's principal value of largest size. A coupling is the size of eQVzz/h, for the isotope's tabulated quadrupole moment Q (Stone, IAEA, INDC(NDS)-0833, 2021, and for Bi arXiv:2503.19488). A site's number counts its element's sites in the structure's order. The gradients are calculated with harder PAW data than usual, which can change the gradients at elements other than Bi by about a tenth.", "Spin–orbit coupling is left out, which can move the gradients at and beside Bi. In our tests it moved some heavy elements' by next to nothing, and Bi's in Bi₂Se₃ by over half."], "caution": "Some of these results are doubtful; see the notes after them.", "structure": {"cell": {"a": 15.115, "b": 6.843, "c": 6.818, "beta": 102.07}, "sites": [["Rh", "8f", 0.1093, 0.237, 0.0802], ["Bi", "4e", 0, 0.9524, 0.25], ["Bi", "8f", 0.0905, 0.3841, 0.4493], ["Bi", "8f", 0.2106, 0.103, 0.7878]], "relaxed_in": "r²SCAN+rVV10", "starting_structure": "a calculated one from the Alexandria database"}, "values": {"sites": {"Rh": {"Vzz_1e21_V_per_m2": 1.56, "asymmetry": 0.55}, "Bi1": {"Vzz_1e21_V_per_m2": -19.3, "asymmetry": 0.45, "Vzz_axis": "at 28° to its shortest bond (to Rh)", "isotope": "209Bi", "quadrupole_coupling_size_MHz": 197, "highest_NQR_line_MHz": 32.3}, "Bi2": {"Vzz_1e21_V_per_m2": 44.7, "asymmetry": 0.38, "Vzz_axis": "at 84° to its shortest bond (to Rh)", "isotope": "209Bi", "quadrupole_coupling_size_MHz": 456, "highest_NQR_line_MHz": 75.1}, "Bi3": {"Vzz_1e21_V_per_m2": 13.6, "asymmetry": 0.47, "Vzz_axis": "at 80° to its shortest bond (to Rh)", "isotope": "209Bi", "quadrupole_coupling_size_MHz": 139, "highest_NQR_line_MHz": 22.8}}}, "ground_state": {"method": "r²SCAN+rVV10", "program": "dft", "energy_above_hull_meV_per_atom": 110, "magnetic_order": "none"}, "notes_on_the_results": {"notes": ["By Löwdin's projections, Bi1's p orbital along the axis of Vzz holds 1.03 electrons, and the two across it 0.98 each on average; Bi2's p orbital along the axis of Vzz holds 0.93 electrons, and the two across it 1.06 each on average; Bi3's p orbital along the axis of Vzz holds 1.00 electrons, and the two across it 1.05 each on average. These counts move charge from anions to cations, so they compare only between sites with like neighbours, and to about 0.03 electron. In our tests an imbalance of under 0.2 electron followed the gradient poorly.", "At Rh, a coarser mesh of k-points may change the gradient by up to a quarter, or by 0.04 × 10²¹ V/m² where it is small."]}, "run_times": {"this_property": ["r²SCAN+rVV10 single point with electric field gradients, 2 runs (14 atoms, 800 eV cutoff): 1.8 min (300 k-points) and 2.8 min (600 k-points) on 16 vCPUs (Intel Xeon).", "r²SCAN+rVV10 single point (14 atoms, 300 k-points): 55 s on 16 vCPUs (Intel Xeon).", "Together these used 88 vCPU-minutes."]}}